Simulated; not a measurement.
{"formula": "Ta2W2O11", "space_group": "R-3m", "property": "core-level shift in X-ray photoemission", "of": {"line": "Ta 4f", "reference": "tantalum, in space group 229"}, "method": {"name": "r²SCAN without spin–orbit coupling, with a core electron taken out of one atom in a supercell of 60 atoms, and the valence electrons relaxed (ΔSCF). Our own script subtracts the reference crystal's result", "program": "VASP 6.6.1, with our DFT code and pydefect 0.10.1 for a charged supercell's images", "known_error": "In our tests on 16 lines of oxides with a gap, 11 shifts were 0.4 to 1.5 eV above the measured ones, by 1.1 on average, and the others, which were Ti's and those of the narrow-gap Bi₂O₂Se, were up to 0.8 below them."}, "notes": ["The hole leaves the supercell charged. The screening part includes a correction of +0.53 eV for its periodic images, with the electrons' permittivity of 3.7 to 4.2 that our DFT code gives in r²SCAN.", "Counted from the valence band's top, as the known error's measurements of such crystals are too, a shift tells as much of that top as of the atom's charge. Counted from the Fermi level, as most spectra are, the line would lie higher by up to that top's real distance from the conduction band. The top is r²SCAN's, whose error differs between kinds of state, so a small shift between two crystals with unlike tops may be the functional's.", "A positive shift is a higher binding energy than the reference's. The initial-state part is from the level's depth in the ground state, and the screening part is positive where the hole is screened less well than in the reference. Satellites, vibrations and surfaces are left out.", "The level's depth is from the crystal's own cell, and the screening part from two runs of the supercell with the same settings, with the hole and without. There the hole's atom is a species of its own, and the others may have softer PAW files.", "The reference was calculated at its measured structure.", "The remaining notes are on the crystal's structure and ground state.", "In a wide-gap oxide of Ti, V, Nb, Ta, Mo or W, the gap in r²SCAN+rVV10 is typically 0 to 15% below the measured edge of absorption, by our tests.", "With spin–orbit coupling a gap in r²SCAN+rVV10 is usually too narrow, so it needn't be nearer the real one than the gap without."], "structure": {"cell": {"a": 5.644, "c": 24.981}, "sites": [["Ta", "6c", 0, 0, 0.1271], ["W", "6c", 0, 0, 0.3843], ["O", "6c", 0, 0, 0.3153], ["O", "9d", 0.5, 0, 0.5], ["O", "18h", 0.1611, 0.8389, 0.0754]], "relaxed_in": "r²SCAN+rVV10", "starting_structure": "a calculated one from the Open Quantum Materials Database"}, "values": {"binding_energy_from_the_valence_band_top_eV": 23.62, "binding_energy_shift_eV": 2.02, "initial_state_part_eV": 0.1, "screening_part_eV": 1.92, "counted_from": "the valence band's top", "reference_counted_from": "the Fermi level"}, "ground_state": {"method": "r²SCAN+rVV10", "program": "our DFT code", "energy_above_hull_meV_per_atom": 58, "magnetic_order": "none"}, "run_times": {"this_property": ["Our DFT code, r²SCAN DFPT permittivity and Born charges with their ground state (15 atoms, 49 k-points, further k-points of its own for the field's response): 13 s on 16 vCPUs (AMD EPYC).", "pydefect, image-charge correction: 2 s on 4 vCPUs (AMD EPYC).", "Its runs, timed or not, include those on its reference."]}}